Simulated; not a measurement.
{"formula": "Na5Dy4Si4O16F", "space_group": "I-4", "property": "band gap", "method": {"name": "HSE06, without phonons or spin–orbit coupling", "program": "our DFT code"}, "notes": ["HSE06's band edges were sought on its k-mesh, at points where the ground state's bands lie at or near their edges, and where its own levels pointed to a narrower gap. So a place that symmetry doesn't fix is usually taken from those bands, and is only rough.", "Real 4f levels can lie within the gap, and absorb light below it.", "Coordinates of k are in the reciprocal axes of the conventional cell.", "The remaining notes are on the crystal's structure and ground state.", "Dy is calculated as trivalent, with its 4f electrons held in the core, so their moment and levels are left out. Its PAW file is pslibrary's, regenerated with an added f projector that was set by agreement with VASP."], "values": {"band_gap_eV": 6.66, "gap_type": "indirect", "valence_top_at": "near k = (0, 0, 0.18)", "conduction_bottom_at": "Γ", "least_direct_gap_eV": 6.72, "least_direct_gap_at": "Γ"}, "structure": {"cell": {"a": 11.538, "c": 5.396}, "sites": [["Na", "2a", 0, 0, 0], ["Na", "8g", 0.0891, 0.3946, 0.4897], ["Dy", "8g", 0.1155, 0.8179, 0.4759], ["Si", "8g", 0.1039, 0.247, 0.9888], ["O", "8g", 0.0336, 0.2071, 0.7414], ["O", "8g", 0.0488, 0.1853, 0.2322], ["O", "8g", 0.1097, 0.3873, 0.0179], ["O", "8g", 0.2034, 0.7636, 0.0676], ["F", "2b", 0, 0, 0.5]], "relaxed_in": "r²SCAN", "starting_structure": "a calculated one from the Materials Project"}, "ground_state": {"method": "r²SCAN", "program": "our DFT code", "energy_above_hull_meV_per_atom": 0, "band_gap_eV": 5.66, "magnetic_order_without_4f_moments": "none"}, "notes_on_the_results": {"notes": ["At their nearest, the two edges' k-points lie 0.21 Å⁻¹ apart."], "on_the_method": {"known_error": "In our tests on 19 crystals other than halides to which it gave over 6 eV, HSE06 missed the measured gap, mostly an edge of absorption, by 0.65 eV on average, and was usually too narrow."}}, "run_times": {"this_property": ["Our DFT code, HSE06 single point with band energies (30 atoms, 24 k-points, bands at 2 k-points): 2.2 min on 16 vCPUs (AMD EPYC)."]}}